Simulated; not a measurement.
{"formula": "Ti4NbAl", "space_group": "Cmcm", "property": "relaxed structure and formation energy", "method": {"name": "r²SCAN", "program": "dft", "known_error": "On alloys and other crystals with few anions or none in our tests, it missed measured formation enthalpies by 0.05 eV per atom and volumes by 1.5% on average. Its competing phases and elements may have used any of our builds. Put on one zero, their energies agreed within 0.13 meV per atom in nine of ten, but about one magnetic run in fifty ended in another state."}, "notes": ["A learned potential took the relaxation's first steps, and DFT finished it. No distortion of lower symmetry was looked for, except any that an order of spins or orbitals brings, so the crystal may be unstable against one.", "The hull is built from a list of measured and predicted phases of these elements, in the same method. Most of those were relaxed by a learned potential and then loosely by DFT, which in a few left the potential's cell as it was.", "In our tests the cohesive energies of 22 transition metals missed by 0.4 eV per atom on average, and a compound carries its elements' errors in proportion.", "The states at the Fermi level are averaged over about 0.1 eV.", "A label such as Ti1 counts that element's sites, in the structure's order.", "The formation energy is relative to ω-Ti (lower in r²SCAN than its usual form), bcc Nb and fcc Al.", "Our list of phases has no other structure of this formula, so none was compared.", "r²SCAN can give a metal moments that are too large, or that the real one lacks, and can choose the wrong order."], "structure": {"cell": {"a": 5.548, "b": 15.974, "c": 4.592}, "sites": [["Ti", "8g", 0.2502, 0.0418, 0.25], ["Ti", "8g", 0.2498, 0.2075, 0.25], ["Nb", "4c", 0, 0.8752, 0.25], ["Al", "4c", 0, 0.3767, 0.25]], "relaxed_in": "r²SCAN", "before_relaxation": {"source": "a calculated one from the Alexandria database", "space_group": "Cmcm", "cell": {"a": 5.593, "b": 15.864, "c": 4.549}, "sites": [["Ti", "8g", 0.249, 0.0415, 0.25], ["Ti", "8g", 0.2494, 0.2071, 0.25], ["Nb", "4c", 0, 0.8742, 0.25], ["Al", "4c", 0, 0.3778, 0.25]]}}, "values": {"formation_energy_eV_per_atom": -0.133, "energy_above_hull_meV_per_atom": 67, "cohesive_energy_eV_per_atom": 4.93, "band_gap_eV": 0.0, "states_at_fermi_level_per_eV_per_atom": 0.39, "unenhanced_sommerfeld_coefficient_mJ_per_K2_per_mol_of_atoms": 0.91, "density_g_per_cm3": 5.08, "volume_Å3_per_atom": 16.96, "magnetic_order": "antiferromagnetic", "kind_of_order_is_decided_in_this_method": true, "net_moment_μB_per_formula_unit": 0.0, "dimensions_of_bonding": 3, "is_polar": false, "nearest_neighbours_Å": {"Ti–Ti": 2.65, "Nb–Al": 2.77}, "neighbours": {"Ti1": "5 Ti at 2.65 to 2.78 Å, 3 Al at 2.98 Å and 3 Nb (2 at 2.99 and 1 at 3.00 Å)", "Ti2": "5 Ti at 2.65 to 2.78 Å, 3 Nb (2 at 2.99 and 1 at 3.02 Å) and 3 Al (2 at 3.00 and 1 at 3.04 Å)", "Nb": "2 Al at 2.77 Å and 12 Ti (8 at 2.99, 2 at 3.00 and 2 at 3.02 Å)", "Al": "2 Nb at 2.77 Å and 12 Ti (6 at 2.98, 4 at 3.00 and 2 at 3.04 Å)"}, "lowest_mixture_of_other_formulas": [{"formula": "Ti2NbAl", "space_group": "Cmcm", "share_of_atoms": 0.667, "formation_energy_eV_per_atom": -0.3, "structure_is_from": "the Materials Project"}, {"formula": "Ti", "share_of_atoms": 0.333}], "energy_above_that_mixture_meV_per_atom": 67}, "run_times": {"relaxation_and_ground_state": ["The learned potential PET-MAD, first guess at the structure, which DFT may not use (12 atoms): 11 s on 4 vCPUs (AMD EPYC).", "r²SCAN single point, 10 runs (12 atoms): from 16 s (200 k-points, light settings) to 73 s (200 k-points, spin-polarised, light settings) on 4 vCPUs (Intel Xeon), summing to 7.6 min.", "r²SCAN single point, 17 runs (spin-polarised): from 13 s (12 atoms, 200 k-points, light settings) to 88 s (24 atoms, 96 k-points, light settings) on 16 vCPUs, summing to 8.4 min.", "r²SCAN relaxation, 2 runs (12 atoms, spin-polarised, 6 steps): 45 s (200 k-points) and 48 s (192 k-points) on 16 vCPUs (Intel Xeon).", "r²SCAN single point with band energies (12 atoms, 448 k-points, bands at 200 k-points, spin-polarised): 44 s on 16 vCPUs (AMD EPYC).", "Together these used 3.4 vCPU-hours."]}}